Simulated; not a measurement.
{"subject": "Segregation of Ta in place of W to the (211) twin boundary of WSi2 (C11b)", "series": ["Guests in place of W at the (211) twin boundary of WSi2 (C11b), in which the guest changes", "Ta in place of W at the grain boundaries of WSi2 (C11b), in which the boundary changes"], "method": "Plane-wave PAW r²SCAN, at a cutoff of 330 eV, with no spin–orbit coupling, zero-point energy or entropy. The periodic cell has 162 sites and one guest for every 0.85 nm² of the boundary, 8.4 Å from its images. Its size is fixed, and its second boundary, whose atoms are held, is 12.9 Å away. The learned potential PET-MAD proposed forms at the boundary from 29 starts. r²SCAN relaxed 3 of those forms, mostly the likeliest to be lowest. The perfect crystal, in a cell of 81 sites, was searched likewise. Throughout, the perfect crystal included, the guest replaces one W atom. It may prefer another sort of site, which isn't compared here. A guest beside a vacancy wasn't tried, and a large one may lie lower there. Relaxations ran to 0.015 eV/Å, looser than the program's default, on 4 k-points with a Gaussian smearing of 0.25 eV. Each energy is a single point on 27 k-points, at a smearing of 0.15 eV, with a search for lower electronic states, extrapolated to no smearing. In those the program solves a few k-points and interpolates to the rest, which isn't its default, and the search's trials take a coarser mesh. The other cells' meshes are about as dense. The other methods are such single points on r²SCAN's lowest structures, scaled to their own volume of WSi2: PBEsol (330 eV, lengths × 0.9988) and RPBE (330 eV, lengths × 1.011). Neighbours are an element's atoms up to 1.25 times as far as its nearest. A segregation energy is a form's energy less that of the guest's lowest form in the perfect crystal, so a negative one means that the boundary binds it. The perfect crystal's lowest form was also relaxed in r²SCAN in a cell of 432 sites. That changes its lowest energy by -0.05 eV in r²SCAN, -0.04 eV in PBEsol and -0.04 eV in RPBE, and the segregation energies count from there. Whether the guest would dissolve or precipitate isn't tested.", "known_errors": "In our tests on 6 cases in conducting compounds, twice the area moved the lowest segregation energy by 0.03 eV on average (3% of the mean size, and at most 0.05 eV), and the change in the work of separation by 0.02 eV on average (2% of the mean size, and at most 0.03 eV). Harder searches on other potentials found a form over 0.05 eV lower, in the bulk or at the boundary, in 1 of 20 random cases, and on the faces in 1 of 20. The wider cells were of NiAl, RuAl and TiN, the searches were in those, ZrN and TaN, and neither had a silicide or an antisite. In MoSi2 and WSi2 a defect's energy can converge slowly with the cell's size. So a weak binding's sign may differ at a lower coverage. ", "lab_check": "Too few measurements could be compared to pass or fail our segregation energies in conducting compounds. Against the only one, a loosely measured free energy in NiAl, r²SCAN bound the guest too strongly, by 438% of the measured size.", "clean_boundary": {"method": "r²SCAN", "crystal": "C11b", "disorientation_deg": 42.16, "energy_J_m2": 1.596, "excess_volume_A": 0.22, "work_of_separation_J_m2": 3.33, "roomiest_hole_radius_A": 2.23, "roomiest_hole_radius_in_the_bulk_A": 1.74, "repeat_in_coincidence_cells": 1, "found_by": "A search of 1,173 trials on interatomic potentials, ranked by the learned PET-MAD, varied the grains' slide, the boundary's number of atoms and its repeat, at the crystal's composition. r²SCAN relaxed the lowest candidates, and this is the lowest of those that ended soundly, or the simplest that ties with it."}, "in_the_perfect_crystal": [{"form": "in place of W", "r²SCAN": {"site_without_the_guest": {"neighbours": "10 Si at a mean 2.61 Å and 4 W at a mean 3.21 Å", "Voronoi_volume_A3": 13.4}, "guest_to_neighbours_A": {"Si": [2.61, 2.61, 2.62, 2.62, 2.62, 2.62, 2.62, 2.62, 2.62, 2.62], "W": [3.22, 3.22, 3.22, 3.22]}, "guest_Voronoi_volume_A3": 13.5, "largest_move_of_the_host_A": 0.01, "guest_Bader_charge_e": 0.81}}], "at_the_boundary": [{"form": "in place of W, on the plane (the roomiest site)", "such_places_per_nm2": 3.51, "r²SCAN": {"site_without_the_guest": {"neighbours": "10 Si at a mean 2.65 Å and 4 W at a mean 3.30 Å", "Voronoi_volume_A3": 14.5}, "guest_to_neighbours_A": {"Si": [2.49, 2.52, 2.65, 2.65, 2.68, 2.68, 2.7, 2.75, 2.76, 2.76], "W": [3.3, 3.3, 3.34, 3.34]}, "guest_Voronoi_volume_A3": 14.6, "largest_move_of_the_host_A": 0.02, "guest_Bader_charge_e": 0.88, "segregation_energy_eV": -0.29}}, {"form": "in place of W, 1.6 Å from the plane", "such_places_per_nm2": 7.02, "r²SCAN": {"site_without_the_guest": {"neighbours": "9 Si at a mean 2.59 Å and 4 W at a mean 3.21 Å", "Voronoi_volume_A3": 14.1}, "guest_to_neighbours_A": {"Si": [2.5, 2.61, 2.61, 2.62, 2.62, 2.63, 2.65, 2.66, 2.67], "W": [3.12, 3.22, 3.24, 3.37]}, "guest_Voronoi_volume_A3": 14.5, "largest_move_of_the_host_A": 0.12, "guest_Bader_charge_e": 0.88, "segregation_energy_eV": 0.01}}, {"form": "in place of W, 3.0 Å from the plane (the tightest site)", "such_places_per_nm2": 7.02, "r²SCAN": {"site_without_the_guest": {"neighbours": "9 Si at a mean 2.59 Å and 4 W at a mean 3.22 Å", "Voronoi_volume_A3": 13.8}, "guest_to_neighbours_A": {"Si": [2.51, 2.61, 2.61, 2.61, 2.61, 2.62, 2.63, 2.63, 2.65, 3.09], "W": [3.21, 3.22, 3.25, 3.27]}, "guest_Voronoi_volume_A3": 14.0, "largest_move_of_the_host_A": 0.09, "guest_Bader_charge_e": 0.84, "segregation_energy_eV": 0.04}}], "lowest_form": {"segregation_energy_eV": {"r²SCAN": -0.29, "PBEsol": -0.25, "RPBE": -0.23}, "agreement": "The methods agree on the sign. In r²SCAN, PBEsol and RPBE the boundary binds the guest. They span 0.06 eV, or 21% of the largest."}, "cohesion": {"method": "The cell is parted at the weakest cut that was found for the clean boundary (others may be as weak) by 13 Å of vacuum, with a dipole correction, and relaxed. The change in the work of separation is the guest's energy on the faces less that in its lowest form at the boundary (Rice and Wang's measure), so a positive one strengthens it and a negative one embrittles it. This is ideal brittle parting, with no plasticity, and it matters only as far as the guest gathers there. r²SCAN relaxed 2 of the potential's forms on the faces.", "lab_check": "Too few measurements could be compared to pass or fail our changes to cohesion in conducting compounds. r²SCAN had the right sign for 0 of 2 guests that mechanical tests find to strengthen NiAl's boundaries, or for 2 of 2 with the guest left where the cut finds it. No other compound was checked.", "with_the_guest_in_its_lowest_form_on_or_just_under_either_face": {"form": "in place of W, 0.4 Å beneath the outermost plane of a face that ends in Si, though open to the vacuum", "r²SCAN": {"site_without_the_guest": {"neighbours": "7 Si at a mean 2.55 Å and 2 W at a mean 3.13 Å"}, "guest_to_neighbours_A": {"Si": [2.52, 2.57, 2.59, 2.61, 2.63, 2.63, 2.71], "W": [3.21, 3.23]}, "largest_move_of_the_host_A": 0.1, "guest_Bader_charge_e": 0.9, "change_in_work_function_eV": -0.08, "segregation_energy_eV": -0.04}, "change_in_work_of_separation_eV_per_guest": {"r²SCAN": 0.25, "PBEsol": 0.22, "RPBE": 0.22}, "at_this_coverage": {"r²SCAN": {"J_m2": 0.05, "percent_of_the_clean_work": 1.4}}, "agreement": "The methods agree on the sign. In r²SCAN, PBEsol and RPBE it raises the work of separation of the boundary. They span 0.03 eV, or 12% of the largest."}, "with_the_guest_left_where_that_cut_finds_it": "the same form"}, "structure": {"about": "The lowest form at the boundary, relaxed in r²SCAN, in Å, from the guest outwards. The boundary is normal to z.", "cell": [[9.336, 3.967, 0.0], [-2.873, 7.935, 0.0], [0.0, 0.0, 25.862]], "atoms": "Ta 0.00 0.00 0.00; Si 2.00 1.49 0.00; Si -0.17 -2.51 0.00; Si 0.78 -1.56 -1.99; Si 0.78 -1.56 1.99; Si -2.06 1.20 1.22; Si -2.06 1.20 -1.22; Si -2.41 -1.23 0.00; Si -0.25 2.73 0.00; Si 0.76 0.99 2.46; Si 0.76 0.99 -2.46; W -1.35 -0.42 -2.98; W -1.35 -0.42 2.98; W 2.94 -0.19 1.58; W 2.94 -0.19 -1.58; Si -1.39 -2.98 -2.45; Si -1.39 -2.98 2.45; Si 2.97 -2.77 -1.22; Si 2.97 -2.77 1.22; Si -1.33 2.14 3.43; Si -1.33 2.14 -3.43; Si 2.94 2.41 2.00; Si 2.94 2.41 -2.00; W -2.16 -3.97 0.00; W 2.15 3.98 0.00; W 0.79 -4.17 -1.58; W 0.79 -4.17 1.58; W -4.25 -0.19 -1.58; W -4.25 -0.19 1.58; W 1.52 -0.68 4.35; W 1.52 -0.68 -4.35; W 0.81 3.55 2.97; W 0.81 3.55 -2.97; Si 4.76 -1.22 0.00; Si -4.21 -2.77 -1.22; Si -4.21 -2.77 1.22; Si -3.49 -1.82 -3.43; Si -3.49 -1.82 3.43; Si -4.24 2.41 -1.99; Si -4.24 2.41 1.99; Si -3.52 0.71 3.86; Si -3.52 0.71 -3.87; Si 1.51 -3.25 3.87; Si 1.51 -3.25 -3.87; Si -0.63 -2.10 4.84; Si -0.63 -2.10 -4.84; Si -0.64 0.45 5.28; Si -0.64 0.45 -5.28; Si 3.69 -1.82 3.43; Si 3.69 -1.82 -3.43; Si 3.67 0.71 3.87; Si 3.67 0.71 -3.87; Si -5.20 1.47 0.00; Si 1.52 1.87 4.84; Si 1.52 1.87 -4.85; Si 2.92 4.95 2.45; Si 2.92 4.95 -2.45; W -3.50 -4.39 -2.97; W -3.50 -4.39 2.96; W -0.64 -4.65 4.35; W -0.64 -4.65 -4.35; W -2.80 -0.95 5.78; W -2.80 -0.95 -5.78; W -0.64 3.02 5.78; W -0.64 3.02 -5.78; W 3.67 3.29 4.35; W 3.67 3.29 -4.35; Si -2.80 -3.52 -5.27; Si -2.80 -3.52 5.27; Si -2.79 1.62 6.24; Si -2.79 1.62 -6.24; Si 2.24 -2.35 6.24; Si 2.24 -2.35 -6.24; Si 1.51 4.42 5.27; Si 1.51 4.42 -5.27; Si 2.23 0.19 6.70; Si 2.23 0.19 -6.70; W 0.08 -1.21 7.17; W 0.08 -1.21 -7.17; W 4.39 -0.95 5.78; W 4.39 -0.95 -5.78; Si -5.66 1.87 4.84; Si -5.66 1.87 -4.84; Si 0.08 -3.78 6.70; Si 0.08 -3.78 -6.70; Si 0.09 1.36 7.67; Si 0.09 1.36 -7.67; Si 4.39 1.62 6.24; Si 4.39 1.62 -6.24; W 2.24 2.76 7.17; W 2.24 2.76 -7.17; Si -4.95 0.19 6.70; Si -4.95 0.19 -6.70; Si -2.07 -2.60 7.67; Si -2.07 -2.60 -7.67; Si -2.08 -0.06 8.09; Si -2.08 -0.06 -8.09; Si 0.07 3.91 8.09; Si 0.07 3.91 -8.09; W -2.07 -5.18 7.17; W -2.07 -5.18 -7.17; W -2.07 2.49 8.59; W -2.07 2.49 -8.59; W 2.95 -1.48 8.59; W 2.95 -1.48 -8.59; Si 0.77 -0.34 9.51; Si 0.77 -0.34 -9.51; Si 0.80 -2.87 9.07; Si 0.80 -2.87 -9.07; Si 5.10 -0.06 8.09; Si 5.10 -0.06 -8.09; Si 2.24 5.33 7.67; Si 2.24 5.33 -7.67; Si 2.96 1.10 9.07; Si 2.96 1.10 -9.07; W -4.23 -1.48 8.59; W -4.23 -1.48 -8.59; Si -4.22 1.10 9.07; Si -4.22 1.10 -9.07; W -1.37 -1.73 9.98; W -1.37 -1.73 -9.98; W 0.79 2.24 9.98; W 0.79 2.24 -9.98; Si -1.38 -4.30 9.51; Si -1.38 -4.30 -9.51; Si 2.93 3.63 9.51; Si 2.93 3.63 -9.51; Si -1.32 0.83 10.49; Si -1.32 0.83 -10.49; Si -3.48 -3.14 10.49; Si -3.48 -3.14 -10.49; Si -3.50 -0.60 10.94; Si -3.50 -0.60 -10.94; Si -1.34 3.37 10.94; Si -1.34 3.37 -10.94; Si 3.68 -0.60 10.94; Si 3.68 -0.60 -10.94; Si 0.83 4.80 10.49; Si 0.83 4.80 -10.49; W 1.53 -1.96 11.36; W 1.53 -1.96 -11.36; W 5.81 -1.73 9.98; W 5.81 -1.73 -9.98; Si 1.50 0.61 11.72; Si 1.50 0.61 -11.72; W -3.50 2.00 11.36; W -3.50 2.00 -11.36; W 3.69 2.00 11.36; W 3.69 2.00 -11.36; Si -0.66 -3.35 11.72; Si -0.66 -3.35 -11.72; Si -0.30 -0.93 12.93; W -0.56 1.81 12.93; Si 3.65 4.58 11.72; Si 3.65 4.58 -11.72; Si -2.53 0.34 12.93; W -2.71 -2.16 12.93; Si 1.85 3.03 12.93; Si -0.38 4.30 12.93; Si 4.65 0.34 12.93; W 4.47 -2.16 12.93; Si -2.46 -4.90 12.93"}, "run_times": ["relaxations with the learned potential PET-MAD, which propose the guest's sites, 3 runs (81 to 162 atoms): 67 to 159 s each on 16 vCPUs (AMD EPYC, Intel Xeon).", "r²SCAN relaxation, 12 runs (81 to 162 atoms): 41 to 626 s each on 8 vCPUs (AMD EPYC, Intel Xeon).", "r²SCAN single point, with a search for lower electronic states, in the DFT code, 4 runs (81 atoms): 193 to 264 s each on 8 vCPUs (AMD EPYC).", "PBEsol stresses of the perfect crystal, for its lattice, in the DFT code (3 atoms): 22 s on 16 vCPUs (AMD EPYC).", "PBEsol single point, with a search for lower electronic states, in the DFT code, 4 runs (81 atoms): 85 to 115 s each on 8 vCPUs (AMD EPYC).", "RPBE stresses of the perfect crystal, for its lattice, in the DFT code (3 atoms): 25 s on 16 vCPUs (AMD EPYC).", "RPBE single point, with a search for lower electronic states, in the DFT code, 4 runs (81 atoms): 89 to 165 s each on 8 vCPUs (AMD EPYC).", "r²SCAN single point, with a search for lower electronic states, in the DFT code, 3 runs (162 to 432 atoms): 28 to 53 s each on one H100.", "r²SCAN single point, with a search for lower electronic states, in the DFT code, 5 runs (162 atoms): 466 to 722 s each on 16 vCPUs (AMD EPYC, Intel Xeon).", "PBEsol single point, with a search for lower electronic states, in the DFT code (162 atoms): 275 s on 16 vCPUs (AMD EPYC 9755).", "PBEsol single point, with a search for lower electronic states, in the DFT code, 2 runs (162 atoms): 17 to 22 s each on one H200.", "RPBE single point, with a search for lower electronic states, in the DFT code (162 atoms): 276 s on 16 vCPUs (AMD EPYC 9755).", "RPBE single point, with a search for lower electronic states, in the DFT code, 5 runs (162 to 432 atoms): 19 to 39 s each on one H100.", "r²SCAN single point, with a search for lower electronic states, in the DFT code (162 atoms): 35 s on one H200.", "PBEsol single point, with a search for lower electronic states, in the DFT code, 3 runs (162 to 432 atoms): 24 to 29 s each on one H100.", "r²SCAN relaxation (432 atoms): 13 s on one H100."]}